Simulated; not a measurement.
{"formula": "MgHfIrPt", "space_group": "I-4m2", "property": "relaxed structure and formation energy", "method": {"name": "r²SCAN", "program": "our DFT code", "known_error": "On alloys and other crystals with few anions or none in our tests, it missed measured formation enthalpies by 0.05 eV per atom and volumes by 1.5% on average. Its competing phases and elements may have used any of our builds. Put on one zero, their energies agreed within 0.13 meV per atom in nine of ten, but about one magnetic run in fifty ended in another state."}, "notes": ["A learned potential took the relaxation's first steps, and DFT finished it. No distortion of lower symmetry was looked for, except any that an order of spins or orbitals brings, so the crystal may be unstable against one.", "The values with spin–orbit coupling rest on a further run, with no atom moved. All the others leave it out. In our tests on six compounds, our DFT code and VASP differed by 0.01 eV per atom on average in the coupling's effect on the formation energy.", "The hull is built from a list of measured and predicted phases of these elements, in the same method. Most of those were relaxed by a learned potential and then loosely by DFT, which in a few left the potential's cell as it was.", "In our tests the cohesive energies of 22 transition metals missed by 0.4 eV per atom on average, and a compound carries its elements' errors in proportion.", "The states at the Fermi level are averaged over about 0.1 eV.", "Our list of phases has no other structure of this formula, so none was compared."], "values": {"formation_energy_eV_per_atom": -0.964, "energy_above_hull_meV_per_atom": 23, "cohesive_energy_eV_per_atom": 6.18, "band_gap_eV": 0.0, "states_at_fermi_level_per_eV_per_atom": 0.23, "unenhanced_sommerfeld_coefficient_mJ_per_K2_per_mol_of_atoms": 0.54, "density_g_per_cm3": 14.97, "volume_Å3_per_atom": 16.37, "magnetic_order": "none", "formation_energy_with_spin_orbit_eV_per_atom": -0.949, "band_gap_with_spin_orbit_eV": 0.0, "states_at_fermi_level_with_spin_orbit_per_eV_per_atom": 0.24, "dimensions_of_bonding": 3, "is_polar": false, "nearest_neighbours_Å": {"Hf–Ir": 2.79, "Mg–Ir": 2.79, "Mg–Pt": 2.79}, "neighbours": {"Mg": "4 Ir at 2.79 Å, 4 Pt at 2.79 Å and 4 Hf at 3.04 Å [cuboctahedron]", "Hf": "4 Ir at 2.79 Å, 4 Pt at 2.79 Å and 4 Mg at 3.04 Å [cuboctahedron]", "Ir": "4 Mg at 2.79 Å, 4 Hf at 2.79 Å and 4 Pt at 3.04 Å [cuboctahedron]", "Pt": "4 Mg at 2.79 Å, 4 Hf at 2.79 Å and 4 Ir at 3.04 Å [cuboctahedron]"}, "lowest_mixture_of_other_formulas": [{"formula": "MgHfIr2", "space_group": "Fm-3m", "share_of_atoms": 0.5, "formation_energy_eV_per_atom": -0.908, "structure_is_from": "the Materials Project"}, {"formula": "Mg5HfPt6", "space_group": "Cmmm", "share_of_atoms": 0.3, "formation_energy_eV_per_atom": -0.962, "structure_is_from": "Alexandria"}, {"formula": "HfPt", "space_group": "Cmcm", "share_of_atoms": 0.2, "formation_energy_eV_per_atom": -1.221, "structure_is_from": "the Materials Project"}], "energy_above_that_mixture_meV_per_atom": 23}, "structure": {"cell": {"a": 4.293, "c": 7.105}, "sites": [["Mg", "2a", 0, 0, 0], ["Hf", "2b", 0, 0, 0.5], ["Ir", "2c", 0, 0.5, 0.25], ["Pt", "2d", 0, 0.5, 0.75]], "relaxed_in": "r²SCAN", "before_relaxation": {"source": "a calculated one from the Alexandria database", "space_group": "I-4m2", "cell": {"a": 4.314, "c": 7.164}, "sites": [["Mg", "2a", 0, 0, 0], ["Hf", "2b", 0, 0, 0.5], ["Ir", "2c", 0, 0.5, 0.25], ["Pt", "2d", 0, 0.5, 0.75]]}}, "notes_on_the_results": {"notes": ["The formation energy is relative to hcp Mg, hcp Hf, fcc Ir and fcc Pt.", "No lower state came from starting with parallel spins."]}, "run_times": {"relaxation_and_ground_state": ["The learned potential PET-MAD, first guess at the structure, which DFT may not use (4 atoms): 10 s on 4 vCPUs (AMD EPYC).", "Our DFT code, r²SCAN single point, 4 runs (4 atoms): from 9 s (8×8×8 k-mesh, light settings) to 13 s (8×8×8 k-mesh, spin-polarised, light settings) on 4 vCPUs (AMD EPYC), summing to 46 s.", "Our DFT code, r²SCAN relaxation (4 atoms, 600 k-points, 5 steps): 16 s on 4 vCPUs (AMD EPYC).", "Our DFT code, r²SCAN relaxation (4 atoms, 3,456 k-points, 4 steps): 15 s on 16 vCPUs (AMD EPYC).", "Our DFT code, r²SCAN single point with band energies (4 atoms, 9×9×9 k-mesh, bands at 307 k-points): 18 s on 4 vCPUs (AMD EPYC).", "Our DFT code, r²SCAN single point with density of states (4 atoms, 2,048 k-points): 24 s on 4 vCPUs (AMD EPYC).", "Our DFT code, r²SCAN+SOC single point with density of states (4 atoms, 2,048 k-points): 22 s on 16 vCPUs (AMD EPYC).", "Together these used 17 vCPU-minutes."]}}